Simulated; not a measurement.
{"formula": "AlTe", "space_group": "P6_3/mmc", "property": "electronic permittivity and Born charges", "method": {"name": "HSE06 perturbation theory, with the ions held, on the structure from r²SCAN+rVV10", "program": "dft", "known_error": "In our tests of HSE06 on 19 crystals without moments, the electronic permittivity was typically 2% from the measured one, and at worst 35% too low."}, "notes": ["The indices and the reflectance, at normal incidence, hold well below the gap and above the vibrations, and the polarisability is by Clausius and Mossotti's relation. A single permittivity is a mean over directions, and the single index and the reflectance follow from the mean electronic permittivity. The principal indices are listed lowest first, and the birefringence is their spread.", "Tensors have x along a and y in the plane of a and b, and a Born tensor is that of the atom at its site's listed position, with a row for each direction of the field.", "The structure's stability wasn't tested in HSE06.", "The values leave out spin–orbit coupling.", "The remaining notes are on the crystal's structure and ground state.", "Without spin–orbit coupling, a narrow gap in r²SCAN+rVV10 of a compound of Sb, Te, Hg or Tl can be too wide as well as too narrow."], "caution": "Some of these results are doubtful; see the notes after them.", "structure": {"cell": {"a": 4.08, "c": 17.404}, "sites": [["Al", "4f", "1/3", "2/3", 0.1764], ["Te", "4f", "1/3", "2/3", 0.6035]], "relaxed_in": "r²SCAN+rVV10", "starting_structure": "a calculated one, made by putting other elements into a structure from the Materials Project or the Crystallography Open Database and relaxing it with the learned potential PET-OMat"}, "values": {"electronic_permittivity": 6.99, "refractive_index": 2.64, "principal_refractive_indices": [2.395, 2.759, 2.759], "birefringence": 0.364, "reflectance_below_the_gap": 0.203, "electronic_polarisability_Å3_per_formula_unit": 9.97, "electronic_permittivity_tensor": [[7.61, 0, 0], [0, 7.61, 0], [0, 0, 5.74]], "born_charges_e": [{"site": "Al", "mean": 1.59, "tensor": [[1.99, 0, 0], [0, 1.99, 0], [0, 0, 0.79]]}, {"site": "Te", "mean": -1.59, "tensor": [[-1.99, 0, 0], [0, -1.99, 0], [0, 0, -0.79]]}]}, "ground_state": {"method": "r²SCAN+rVV10", "program": "dft", "energy_above_hull_meV_per_atom": 2, "magnetic_order": "none"}, "notes_on_the_results": {"notes": ["Where the gap without exact exchange is narrow or closed, as it is here, HSE06's electronic permittivity can be far off."]}, "run_times": {"this_property": ["HSE06 single point (8 atoms, 25 k-points): 7 s on 16 vCPUs (AMD EPYC).", "HSE06 DFPT permittivity and Born charges with their ground state (8 atoms, 25 k-points, 200-point k-mesh for the field's response in a reduced basis, 784-point k-mesh for the sum of the electric susceptibility, 9-point k-mesh for the exact exchange in that response): 9.2 min on 32 vCPUs (AMD EPYC).", "Together these used 5.0 vCPU-hours."]}}